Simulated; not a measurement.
{"material": "LuS", "structure_type": "space group Fm-3m", "space_group": "Fm-3m (225)", "method": "Plane-wave PAW DFT, on a perfect, fully ordered crystal. r²SCAN, PBEsol and RPBE each relaxed it at 0 K within its space group, and searched its primitive cell for a lower electronic or magnetic state. Each keeps its own lattice. The main method is r²SCAN, whose lattice and moments any further method takes, with no such search. Spin–orbit coupling is left out unless it's named. The linearised Boltzmann equation was solved with harmonic phonons and their couplings from density-functional perturbation theory. It leaves out thermal expansion, anharmonicity, defects, and scattering by other electrons or by spins. A mean resistivity is that of the mean conductivity. A mean free path is the Fermi surface's ρλ over the resistivity, unless it's weighted by the current.", "lab_check": "This method missed its lab check. At room temperature the main method differed from the measured phonon-limited resistivities of 10 compounds by a factor of 1.6 on average (7 too low). Studies of one compound can differ by 70%. It differed from 16 less certain values, most of which include defects' resistance, by a factor of 1.9 on average (15 too low).", "conventional_cell_by_method": {"r²SCAN": {"a_A": 5.3614}, "PBEsol": {"a_A": 5.3077}, "RPBE": {"a_A": 5.4362}}, "primitive_cell_in_r²SCAN": {"vectors_A": [[0.0, 2.6807, 2.6807], [2.6807, 0.0, 2.6807], [2.6807, 2.6807, 0.0]], "fractional_sites": [["Lu", 0.0, 0.0, 0.0], ["S", 0.5, 0.5, 0.5]]}, "doubts": ["Some of these results are doubtful; see the notes after them."], "by_method": {"r²SCAN": {"resistivity_uohm_cm": {"295 K": 26.2, "373 K": 33.4, "673 K": 59.6}, "at_295_K": {"mean_free_path_nm": 3.56, "current_weighted_mean_free_path_nm": 3.63}, "on_the_0_K_Fermi_surface": {"electron_phonon_coupling": 0.881, "transport_coupling": 1.29, "log_mean_phonon_meV": 9.99, "squared_plasma_energy_eV2": 54.6}}, "PBEsol": {"resistivity_uohm_cm": {"295 K": 19.1, "373 K": 24.4, "673 K": 44.2}, "at_295_K": {"mean_free_path_nm": 4.75, "current_weighted_mean_free_path_nm": 4.86}, "on_the_0_K_Fermi_surface": {"electron_phonon_coupling": 0.684, "transport_coupling": 0.949, "log_mean_phonon_meV": 11.5, "squared_plasma_energy_eV2": 55.2}}, "RPBE": {"resistivity_uohm_cm": {"295 K": 34.7, "373 K": 43.9, "673 K": 77.2}, "at_295_K": {"mean_free_path_nm": 2.8, "current_weighted_mean_free_path_nm": 2.88}, "on_the_0_K_Fermi_surface": {"electron_phonon_coupling": 1.02, "transport_coupling": 1.52, "log_mean_phonon_meV": 8.55, "squared_plasma_energy_eV2": 48.5}}, "r²SCAN with spin–orbit coupling": {"resistivity_uohm_cm": {"295 K": 27.8, "373 K": 35.3, "673 K": 62.7}, "at_295_K": {"mean_free_path_nm": 3.42, "current_weighted_mean_free_path_nm": 3.5}, "on_the_0_K_Fermi_surface": {"electron_phonon_coupling": 0.906, "transport_coupling": 1.34, "log_mean_phonon_meV": 9.8, "squared_plasma_energy_eV2": 53.6}}}, "mean_resistivity_at_295_K": {"range_across_methods_as_percent_of_their_mean": 58.0, "over_copper's_in_the_same_functional": {"r²SCAN": 15.8, "PBEsol": 11.8, "RPBE": 18.6, "r²SCAN with spin–orbit coupling": 16.8}}, "convergence_in_r²SCAN_at_295_K": {"meshes": {"electrons": [20, 20, 20], "phonons": [5, 5, 5], "scattering": [20, 20, 20]}, "compared_with": {"electrons": [28, 28, 28], "phonons": [7, 7, 7], "scattering": [28, 28, 28]}, "largest_change_of_the_resistivity_along_an_axis_percent": 0.1}, "notes_on_the_results": {"doubts": ["In r²SCAN, RPBE and r²SCAN with spin–orbit coupling the program warned that its phonons hadn't converged with their meshes.", "By 673 K its mean free path is as short as 1.3 nm, or a few atomic spacings, where the Boltzmann equation is unreliable."]}, "run_times": ["r²SCAN relaxation of the crystal, with a search for lower electronic states, in the DFT code (2 atoms): 38 s on 32 vCPUs (Intel Xeon).", "PBEsol relaxation of the crystal, with a search for lower electronic states, in the DFT code (2 atoms): 16 s on 32 vCPUs (Intel Xeon).", "RPBE relaxation of the crystal, with a search for lower electronic states, in the DFT code (2 atoms): 35 s on 32 vCPUs (Intel Xeon).", "r²SCAN phonons and phonon-limited resistivity, in the DFT code, 3 runs (2 atoms): 224 to 3,304 s each on 32 vCPUs (AMD EPYC, Intel Xeon).", "PBEsol phonons and phonon-limited resistivity, in the DFT code (2 atoms): 247 s on 32 vCPUs (AMD EPYC 9755).", "RPBE phonons and phonon-limited resistivity, in the DFT code (2 atoms): 189 s on 32 vCPUs (AMD EPYC).", "r²SCAN with spin–orbit coupling phonons and phonon-limited resistivity, in the DFT code, 2 runs (2 atoms): 816 to 1,237 s each on 32 vCPUs (AMD EPYC, Intel Xeon).", "PBEsol phonons and phonon-limited resistivity, in the DFT code (2 atoms): 39 s on one H100.", "RPBE phonons and phonon-limited resistivity, in the DFT code (2 atoms): 71 s on one H100."]}